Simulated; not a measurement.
{"formula": "InAsS3", "space_group": "Pnma", "property": "point defect", "of": {"defect": "S vacancy", "site": ["S", "4c", 0.3162, 0.25, 0.2001]}, "method": {"name": "HSE06 supercell at one k-point, with the atoms held where r²SCAN+rVV10 left them after a search in PBEsol, and corrected for its size", "program": "VASP 6.6.1, with our DFT code for the band gap and the permittivities, and pydefect 0.10.1 for the correction", "known_error": "Seven anion vacancies' levels were 0.5 eV from measured ones on average."}, "notes": ["The remaining notes are on the crystal's structure and ground state.", "The gap in r²SCAN+rVV10 is typically 20 to 30% too narrow, by our tests."], "caution": "Some of these results are doubtful; see the notes after them.", "values": {"host_band_gap_eV": 1.66, "stable_charges": null, "transition_levels": [{"charges": "+2/0", "above_valence_band_eV": null, "below_conduction_band_eV": null}]}, "structure": {"cell": {"a": 9.501, "b": 3.68, "c": 13.216}, "sites": [["In", "4c", 0.1467, 0.25, 0.0414], ["As", "4c", 0.0479, 0.25, 0.634], ["S", "4c", 0.0011, 0.25, 0.8794], ["S", "4c", 0.1583, 0.25, 0.4807], ["S", "4c", 0.3162, 0.25, 0.2001]], "relaxed_in": "r²SCAN+rVV10", "starting_structure": "a guess, made by putting other elements into another crystal's structure, and relaxing or resizing it with learned potentials"}, "ground_state": {"method": "r²SCAN+rVV10", "program": "our DFT code", "energy_above_hull_meV_per_atom": 43, "magnetic_order": "none"}, "notes_on_the_results": {"notes": ["Charges from +2 to 0 were calculated, in a supercell of 60 atoms whose images lie 9.5 Å apart. There, at one mean-value k-point, away from Γ, VASP relaxed ten defect structures with PBEsol, and then, with r²SCAN+rVV10, the best at each charge that the defect held. A relaxation stops, often at its first step in the second functional, once it is predicted to gain under 4 meV more in the first or 8 meV in the second, and that gain is counted. One that runs out of steps may have up to 50 meV left. The size correction (after Kumagai and Oba) uses a static permittivity of 12 to 30 by axis. Of three sites it is on the one that is lowest at a charge of +2, by 0.15 and 0.27 eV in PBEsol. Its other charges were started only there, and on another site its levels may differ.", "VASP then ran HSE06 on two of the defect's structures and on the perfect cell, with the atoms held. Those are the states that were stable in r²SCAN or might become so, and the hybrid hasn't tested any other charge. The valence-band top is the perfect cell's highest level, moved by r²SCAN's step from its k-point to the true top, and the gap of 1.7 eV is HSE06's by our DFT code.", "As the Fermi level rises through the gap, the defect's charge seems to go from +2 to 0. (+2/0) isn't settled: at a charge of +1, the search for a trapped electron found only one that has at most a quarter of its orbital on any one atom, and whose depth this method can't give. Whatever that state's energy, the charges +2 and 0 cross 1.07 eV above the valence-band top and 0.59 eV below the conduction-band bottom. The charge of 0 may not be stable at all, since the state at a charge of +1 may lie lower. No negative state was found to be stable in the gap.", "Counting from the valence-band top, the study from r²SCAN+rVV10's energies, in the same gap, has (+2/0) unsettled at 1.08 eV. Not all of that study's levels are settled.", "At a charge of +2, its 2 nearest As (at first 2.41 Å away) move about 0.6 Å outwards, and its nearest In (at first 2.64 Å away) moves about 0.05 Å outwards. At a charge of 0, its 2 nearest As (at first 2.41 Å away) move by up to 0.7 Å outwards and 0.3 Å inwards, and its nearest In (at first 2.64 Å away) moves about 0.5 Å inwards.", "No run was made at a negative charge, since the search stops where PBEsol shows no level of the defect's own for more electrons, so such a state isn't ruled out.", "The remaining notes are on the crystal's structure and ground state.", "An estimate puts this formula's other structure higher. It rests on a stored DFT result in our DFT code's r²SCAN, shifted by a fit to the scale of our DFT code's r²SCAN+rVV10. Only the shift depends on a structure that a learned potential relaxed."]}, "run_times": {"this_property": ["Our DFT code, r²SCAN single point, 2 runs (20 atoms): 17 s (20 k-points) and 25 s (84 k-points) on 4 vCPUs (AMD EPYC).", "Our DFT code, r²SCAN single point with band energies (20 atoms, 20 k-points, bands at 68 k-points): 10 s on 16 vCPUs (AMD EPYC).", "Our DFT code, r²SCAN single point with band energies, 3 runs (20 atoms, 20 k-points): from 14 s (bands at 7 k-points) to 28 s (bands at 18 k-points) on 4 vCPUs (AMD EPYC), summing to 58 s.", "Our DFT code, HSE06 single point with band energies (20 atoms, 32 k-points, bands at 3 k-points): 3.2 min on 32 vCPUs (Intel Xeon).", "Our DFT code, r²SCAN single point with band energies (20 atoms, 48 k-points, bands at 4 k-points): 23 s on 4 vCPUs (Intel Xeon).", "Our DFT code, r²SCAN DFPT Γ-point phonons, permittivity and Born charges with their ground state (20 atoms, 60 k-points, further k-points of its own for the field's response): 4.6 min on 16 vCPUs (Intel Xeon).", "pydefect, finite-size charge corrections, 13 runs: 2 to 4 s each on 4 vCPUs, summing to 35 s.", "Its runs, timed or not, include those on the perfect crystal, and the semilocal search for the defect's structures."]}}